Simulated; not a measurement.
{"formula": "Hf2N2Se", "space_group": "P6_3/mmc", "property": "point defect", "of": {"defect": "interstitial H"}, "method": {"name": "HSE06 supercell at one k-point, with the atoms held where r²SCAN left them after a search in PBEsol, and corrected for its size", "program": "VASP 6.6.1, with our DFT code for the band gap and the permittivities, and pydefect 0.10.1 for the correction", "known_error": "Hydrogen's levels were 0.09 eV from measured ones on average in eight semiconductors."}, "notes": ["Charges from +1 to −1 were calculated, in a supercell of 70 atoms whose images lie 9.6 Å apart. There, at one mean-value k-point, away from Γ, VASP relaxed eleven defect structures with PBEsol, and then, with r²SCAN, the best at each charge that the defect held. A relaxation stops, often at its first step in the second functional, once it is predicted to gain under 4 meV more in the first or 8 meV in the second, and that gain is counted. One that runs out of steps may have up to 50 meV left. The size correction (after Kumagai and Oba) uses a static permittivity of 18 to 28 by axis.", "Only its likeliest places were calculated, so a lower one may have been missed. Only the nearest neighbours are listed, so longer bonds may be left out."], "values": {"host_band_gap_eV": 1.47, "stable_charges": [1, -1], "transition_levels": [{"charges": "+1/-1", "above_valence_band_eV": 1.04, "below_conduction_band_eV": 0.43}]}, "structure": {"cell": {"a": 3.616, "c": 13.185}, "sites": [["Hf", "4f", "1/3", "2/3", 0.0981], ["N", "4f", "1/3", "2/3", 0.5659], ["Se", "2b", 0, 0, 0.25]], "relaxed_in": "r²SCAN", "starting_structure": "a calculated one from the Open Quantum Materials Database"}, "ground_state": {"method": "r²SCAN", "program": "our DFT code", "energy_above_hull_meV_per_atom": 0, "magnetic_order": "none"}, "notes_on_the_results": {"notes": ["VASP then ran HSE06 on two of the defect's structures and on the perfect cell, with the atoms held. Those are the states that were stable in r²SCAN or might become so, and the hybrid hasn't tested any other charge. The valence-band top is the perfect cell's highest level, moved by r²SCAN's step from its k-point to the true top, and the gap of 1.5 eV is HSE06's by our DFT code. These values leave out spin–orbit coupling, which narrows the ground state's gap by 0.04 eV.", "As the Fermi level rises through the gap, the defect's charge goes from +1 to −1. (+1/−1) lies 1.04 eV above the valence-band top and 0.43 eV below the conduction-band bottom. It takes more than one electron at once (negative U), and there the charge 0 lies 0.42 eV higher by a hydrogen-like estimate.", "Counting from the valence-band top, the study from r²SCAN's energies, in the same gap, has (+1/−1) at 0.95 eV.", "At a charge of +1, it has 1 N at 1.04 Å. At a charge of −1, it has 3 Hf at 2.04 Å and 3 N at 2.25 Å.", "The remaining notes are on the crystal's structure and ground state.", "An estimate puts this formula's other structure higher. It rests on a stored DFT result in VASP's r²SCAN+rVV10, shifted by a fit to the scale of our DFT code's r²SCAN. Only the shift depends on a structure that a learned potential relaxed.", "At its size, the gap in r²SCAN is typically 20 to 40% too narrow, by our tests, and can be under half the real one."]}, "run_times": {"this_property": ["Our DFT code, r²SCAN single point (10 atoms, 98 k-points): 5 s on 4 vCPUs (AMD EPYC).", "Our DFT code, HSE06 single point with band energies (10 atoms, 128 k-points, bands at 1 k-point): 47 s on 16 vCPUs (AMD EPYC).", "Our DFT code, r²SCAN single point with band energies (10 atoms, 192 k-points, bands at 4 k-points): 5 s on 4 vCPUs (AMD EPYC).", "Our DFT code, r²SCAN DFPT Γ-point phonons, permittivity and Born charges with their ground state (10 atoms, 128 k-points, further k-points of its own for the field's response): 25 s on 16 vCPUs (AMD EPYC).", "pydefect, finite-size charge corrections, 13 runs: 3 to 4 s each on 4 vCPUs, summing to 41 s.", "Its runs, timed or not, include those on the perfect crystal, and the semilocal search for the defect's structures."]}}